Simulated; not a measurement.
{"formula": "RbSrFe2Br8", "space_group": "P1", "property": "band gap", "method": {"name": "HSE06, without phonons or spin–orbit coupling", "program": "dft", "known_error": "In our tests on 44 magnetic insulators of 3d metals, HSE06 missed the measured gap, mostly an edge of absorption, by 0.7 eV on average, and was usually too wide."}, "notes": ["Whether the gap is direct is judged in the zone of the magnetic cell, which is twice as large as the crystal's primitive cell and folds its bands.", "The remaining notes are on the crystal's structure and ground state.", "r²SCAN+U+rVV10 can choose the wrong magnetic order, or give one to a crystal that really has none.", "With a U, an order of the d orbitals can distort a crystal far more than it really does."], "structure": {"cell": {"a": 6.159, "b": 6.469, "c": 11.21, "alpha": 86.59, "beta": 86.35, "gamma": 65.02}, "sites": [["Rb", "1a", 0, 0, 0], ["Sr", "1a", 0.9294, 0.095, 0.4636], ["Fe", "1a", 0.2436, 0.3649, 0.2288], ["Fe", "1a", 0.624, 0.5868, 0.7195], ["Br", "1a", 0.1789, 0.7525, 0.2735], ["Br", "1a", 0.2375, 0.8899, 0.7015], ["Br", "1a", 0.3925, 0.243, 0.0293], ["Br", "1a", 0.4342, 0.1113, 0.4034], ["Br", "1a", 0.5923, 0.238, 0.7035], ["Br", "1a", 0.765, 0.6067, 0.9037], ["Br", "1a", 0.8257, 0.3922, 0.2388], ["Br", "1a", 0.8957, 0.5851, 0.5594]], "relaxed_in": "r²SCAN+U+rVV10 (U = 2.5 eV on Fe)", "starting_structure": "a calculated one from the Alexandria database"}, "values": {"band_gap_eV": 1.49, "gap_type": "indirect", "least_direct_gap_eV": 1.53, "sizes_of_the_largest_moments_within_atomic_spheres_μB": {"Fe": 3.92, "Br": 0.16}}, "ground_state": {"method": "r²SCAN+U+rVV10", "program": "dft", "energy_above_hull_meV_per_atom": 54, "band_gap_eV": 0.93, "magnetic_order": "antiferromagnetic"}, "notes_on_the_results": {"notes": ["The remaining notes are on the crystal's structure and ground state.", "The crystal's relaxation began in space group P-3 with 12 atoms in the primitive cell, and didn't keep that symmetry."]}, "run_times": {"this_property": ["HSE06 single point with band energies (24 atoms, 12 k-points, bands at 8 k-points, spin-polarised): 2.5 min on 32 vCPUs (Intel Xeon)."]}}